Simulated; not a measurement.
{"formula": "U3Ni3Sb4", "space_group": "I-43d", "property": "electric field gradients and quadrupole couplings", "method": {"name": "r²SCAN", "program": "our DFT code", "known_error": "In our tests on 74 crystals, none a known magnet or with a U, 83 quadrupole couplings lay typically 10% from the measured ones, but small ones can be far off, and in four salts with nearly degenerate d orbitals Fe's Mössbauer splittings were mostly 1.6 to 3 times too large."}, "notes": ["The gradients are for atoms at rest. Vzz is the tensor's principal value of largest size. A coupling is the size of eQVzz/h, for the isotope's tabulated quadrupole moment Q (Stone, IAEA, INDC(NDS)-0833, 2021).", "Spin–orbit coupling is left out, which can move the gradients at and beside U and Sb. In our tests it moved some heavy elements' by next to nothing, and Bi's in Bi₂Se₃ by over half.", "The gradient at Ni is less sure than the known error says. In our repeats of gradients over 0.3 × 10²¹ V/m² that passed our other checks, our DFT code's and VASP's sizes differed by over a quarter at 17 of 48 sites of Ni and 12 of 44 of Ir, against 4% of all others.", "The remaining notes are on the crystal's structure and ground state.", "A partly filled 5f shell has several states in r²SCAN, and a calculation can end in one that is up to 0.1 eV per atom above the lowest, with another gap and another ranking of the magnetic orders.", "The ground state's moments on uranium are the spins alone, without the orbital moments that spin–orbit coupling brings. The real moments on uranium, and their order, may be quite different, or they may vanish.", "The ground state's band edges weren't searched for again with spin–orbit coupling, so its gap with that may be too wide. The ground state's two gaps alone don't show whether spin–orbit coupling has inverted the bands.", "r²SCAN can choose the wrong magnetic order, or give one to a crystal that really has none."], "caution": "Some of these results are doubtful; see the notes after them.", "values": {"sites": {"U": {"Vzz_1e21_V_per_m2": null}, "Ni": {"Vzz_1e21_V_per_m2": -1.18, "asymmetry": 0.25, "isotope": "61Ni", "quadrupole_coupling_size_MHz": 4.62, "highest_NQR_line_MHz": 2.33}, "Sb": {"Vzz_1e21_V_per_m2": -13.6, "asymmetry": 0.12, "isotope": "121Sb", "quadrupole_coupling_size_MHz": 179, "highest_NQR_line_MHz": 53.6}}}, "structure": {"cell": {"a": 9.436}, "sites": [["U", "12a", 0.375, 0, 0.25], ["Ni", "12b", 0.875, 0, 0.25], ["Sb", "16c", 0.0806, 0.0806, 0.0806]], "relaxed_in": "r²SCAN", "starting_structure": "a calculated one from the Materials Project"}, "ground_state": {"method": "r²SCAN", "program": "our DFT code", "energy_above_hull_meV_per_atom": 0, "magnetic_order": "antiferromagnetic", "kind_of_order_is_decided_in_this_method": false}, "notes_on_the_results": {"notes": ["In 10²¹ V/m², Vzz comes out as −12.7 (asymmetry 0.92) at U. That isn't given as a value, since the f shell may be partly filled, and this calculation can't be relied on for which of its orbitals are filled.", "Among the atoms of Sb, Vzz lies along 8 different directions.", "By Löwdin's projections, Sb's p orbital along the axis of Vzz holds 1.23 electrons, and the two across it 1.14 each on average. These counts move charge from anions to cations, so they compare only between sites with like neighbours, and to about 0.03 electron. In our tests an imbalance of under 0.2 electron followed the gradient poorly.", "The gradients are those of the magnetic state, whose order, uneven filling of the orbitals or slight distortion can give a site a gradient or an asymmetry that the structure's symmetry forbids. Where it makes a site's atoms differ, the largest is given. Vzz runs from −13.6 to −10.8 at Sb, from −12.7 to −8.5 at U and from −1.18 to −0.85 at Ni. An NQR line leaves out the hyperfine field of that order, which would split it.", "Where the asymmetry is near 1, Vzz's sign and axis say little.", "The remaining notes are on the crystal's structure and ground state.", "The magnetic order is undecided, since the lowest states are too close to rank with confidence.", "In its magnetic order, a distortion strains the crystal by up to 0.5% and shifts atoms by up to 0.04 Å, which is averaged out in the structure that is given.", "Without spin–orbit coupling, a narrow gap in r²SCAN of a compound of Sb, Te, Hg or Tl can be too wide as well as too narrow."]}, "run_times": {"this_property": ["Our DFT code, r²SCAN single point with electric field gradients (40 atoms, 54 k-points, spin-polarised): 35 min on 16 vCPUs (AMD EPYC).", "Our DFT code, r²SCAN single point (40 atoms, 54 k-points, spin-polarised): 40 min on 16 vCPUs (AMD EPYC).", "Together these used 20 vCPU-hours."]}}